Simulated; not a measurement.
{"formula": "Na3MoO4Cl", "space_group": "P4/nmm", "property": "the gap and the moments in a hybrid functional", "method": {"name": "a hybrid functional, starting from the crystal as relaxed in r²SCAN", "program": "dft", "settings": {"hybrid": "r2SCAN0"}, "run_in": "r²SCAN0", "as_run": ["The DFT code calculated the crystal as relaxed in r²SCAN, with no atom moved, in r²SCAN0, which has 25% exact exchange at every range, with the rest of exchange and correlation from r²SCAN."], "in_general": "Bands and any moments are made self-consistent in the hybrid from the ground state's magnetic order, with atoms held and without spin–orbit coupling. The less a crystal screens, the more exact exchange it needs. In our tests against 125 nonmagnetic solids' measured gaps, HSE06 was mostly nearer where PBE0 gave under 5 eV, which averaged 0.5 too wide. PBE0 was nearer above. Beyond 6.5 eV both fell short. The DFT code gives the levels and the moments, and our own scripts find the band edges among them."}, "notes": ["The DFT code calculated the crystal as relaxed in r²SCAN, with no atom moved, in r²SCAN0, which has 25% exact exchange at every range, with the rest of exchange and correlation from r²SCAN."], "structure": {"origin_choice": 2, "cell": {"a": 7.456, "c": 5.304}, "sites": [["Na", "2c", 0.25, 0.25, 0.3566], ["Na", "4d", 0, 0, 0], ["Mo", "2b", 0.75, 0.25, 0.5], ["O", "8i", 0.25, 0.5602, 0.299], ["Cl", "2c", 0.25, 0.25, 0.8415]], "relaxed_in": "r²SCAN", "starting_structure": "a measured one from the Crystallography Open Database"}, "values": {"band_gap_by_r²SCAN0_in_eV": 6.96}, "notes_on_the_results": {"notes": ["Band gap (r²SCAN0): 6.96 eV, indirect, from R to Γ. The least direct gap is 7.00 eV, at Γ. r²SCAN's own gap is 4.80 eV, from Z to Γ, and its least direct gap is 4.82 eV."]}, "run_times": {"this_calculation": ["r²SCAN0 single point with band energies (18 atoms, 16 k-points, bands at 1 k-point): 23 s on 16 vCPUs (Intel Xeon)."]}}